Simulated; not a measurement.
{"formula": "LaAlO3", "space_group": "I4/mcm", "property": "lattice thermal conductivity", "of": {"temperature_K": 300}, "method": {"name": "harmonic phonons by finite displacements in r²SCAN", "program": "Our DFT code for the forces and phonopy 4.13 for the interpolation, with our own scripts for the force constants and sums", "known_error": "In our tests of r²SCAN, 11 of 136 crystals with a measured structure had an imaginary mode, and in 7 crystals whose lowest mode was at 20i to 73i cm⁻¹, VASP's lay within 9 cm⁻¹ of it."}, "notes": ["The remaining notes are on the crystal's structure and ground state.", "A measured crystal that otherwise matches it is reported with a distortion to a lower symmetry, which the calculated one lacks.", "The gap in r²SCAN is typically 20 to 30% too narrow, by our tests."], "caution": "Some of these results are doubtful; see the notes after them.", "structure": {"cell": {"a": 5.353, "c": 7.608}, "sites": [["La", "4b", 0, 0.5, 0.25], ["Al", "4c", 0, 0, 0], ["O", "4a", 0, 0, 0.25], ["O", "8h", 0.225, 0.725, 0]], "relaxed_in": "r²SCAN", "starting_structure": "a calculated one from the Materials Project"}, "values": {"conductivity_W_per_m_K": null}, "measured": ["The measured thermal conductivity of the lattice is 11.5 W/(m K), near room temperature, by the heated-bar method, on a single crystal, for the crystal whose published structure has space group R-3c (Stanimirovic et al., Journal of Materials Research, 2001).", "Defects scatter too, so a real sample's value tends to lie below a perfect crystal's."], "ground_state": {"method": "r²SCAN", "program": "our DFT code", "energy_above_hull_meV_per_atom": 0, "magnetic_order": "none"}, "notes_on_the_results": {"notes": ["No conductivity was calculated, since the Boltzmann equation needs every phonon to be real.", "There are imaginary modes at 1 of the 10 wavevectors that were calculated. The lowest calculated mode is 29i cm⁻¹ at Γ. It has 99% of its kinetic energy on O. O moves furthest. So the crystal would distort at 0 K, unless zero-point motion prevents it. Heat can make such a structure stable, which harmonic phonons can't show."]}, "run_times": {"this_property": ["Our DFT code, r²SCAN single point, 26 runs: from 9 s (10 atoms, 128 k-points) to 39 s (20 atoms, 64 k-points) on 4 vCPUs (AMD EPYC), summing to 12 min.", "Our DFT code, r²SCAN single point, 30 runs (40 atoms, 32 k-points): 12 to 31 s each on 16 vCPUs (AMD EPYC), summing to 11 min.", "Our DFT code, r²SCAN DFPT permittivity and Born charges with their ground state (10 atoms, 75 k-points, further k-points of its own for the field's response): 22 s on 4 vCPUs (AMD EPYC).", "phonopy, phonon spectrum and thermal properties from given force constants (10 atoms): 3 s on 4 vCPUs (Intel Xeon).", "phonopy, phonon density of states from given force constants (10 atoms): 2 s on 4 vCPUs (Intel Xeon).", "Together these used 3.6 vCPU-hours."]}}